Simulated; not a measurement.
{"formula": "Sr4TeS3", "space_group": "R-3m", "property": "orbital make-up of the electronic states", "method": {"name": "r²SCAN+rVV10, with Löwdin's projections of the states", "program": "our DFT code", "known_error": "In our tests on 61 crystals, our DFT code and VASP agreed within 0.05 eV on a centre and 1 point on a share nine times in ten, but another choice of orbitals often changes a share by 10 to 60% of itself, and typically moves a centre by 0.1 eV, or by 0.3 for an early metal's d and 0.7 for a metal's p."}, "notes": ["Our DFT code projects the states on free atoms' orbitals, made orthogonal by Löwdin's method, and our own script averages over energy, so counts and shares are approximate.", "A shell's centre is the mean energy of the middle 80% of its filled states, over all its element's atoms, and its marks are the means around their 10% and 90% points. Its count includes its share of the bonds, so a formally empty shell has one too.", "Energies are from the valence-band top, and states are counted down to −17 eV. A shell may have gaps between its marks, so its centre is a mean and needn't be a level. Weight in a distant band can pull a mark far out, and the centre too.", "The shares of the highest filled and the lowest empty state are means over any states that are degenerate with them. Those within 0.3 eV can differ, since a flatter band nearby can outweigh that state.", "The rest of the states lies in shells that aren't named, such as most elements' outer s, or in no orbital, as between the atoms. Most metals' empty p shells aren't projected on, so their neighbours' counts and shares take in part of that weight.", "The empty d shell of Sr is projected on for the shares, and not for the counts.", "The d shell of Sr is wide enough to take in part of the neighbours' states, so its weight in the filled states can be too high.", "These states are calculated without spin–orbit coupling, which would split Te 5p.", "The remaining notes are on the crystal's structure and ground state.", "The gap in r²SCAN+rVV10 is typically 20 to 30% too narrow, by our tests.", "With spin–orbit coupling a gap in r²SCAN+rVV10 is usually too narrow, so it needn't be nearer the real one than the gap without."], "structure": {"cell": {"a": 4.357, "c": 42.986}, "sites": [["Sr", "6c", 0, 0, 0.127], ["Sr", "6c", 0, 0, 0.3812], ["Te", "3a", 0, 0, 0], ["S", "3b", 0, 0, 0.5], ["S", "6c", 0, 0, 0.2459]], "relaxed_in": "r²SCAN+rVV10", "starting_structure": "a calculated one from the Alexandria database"}, "values": {"filled_shells": {"Te 5s": {"electrons_per_atom": 1.8, "centre_eV": -9.77, "lower_mark_eV": -10.0, "upper_mark_eV": -9.6}, "Te 5p": {"electrons_per_atom": 5.4, "centre_eV": -1.32, "lower_mark_eV": -2.4, "upper_mark_eV": -0.4}, "S 3p": {"electrons_per_atom": 5.4, "centre_eV": -2.19, "lower_mark_eV": -3.0, "upper_mark_eV": -1.6}}, "shares_within_0.3_eV_of_the_valence_band_top_percent": {"Te 5p": 80, "Sr 4d": 14, "S 3p": 5, "the rest": 1}, "shares_within_0.3_eV_of_the_conduction_band_bottom_percent": {"Sr 4d": 95, "S 3p": 1, "Te 5p": 1, "the rest": 3}, "shares_of_the_highest_filled_state_percent": {"Te 5p": 80, "Sr 4d": 12, "S 3p": 8, "the rest": 1}, "shares_of_the_lowest_empty_state_percent": {"Sr 4d": 97, "the rest": 3}}, "ground_state": {"method": "r²SCAN+rVV10", "program": "our DFT code", "energy_above_hull_meV_per_atom": 31, "magnetic_order": "none"}, "run_times": {"this_property": ["Our DFT code, r²SCAN+rVV10 single point with density of states, 2 runs (8 atoms, 7×7×7 k-mesh, 15×15×15 k-mesh for the density of states): 26 to 29 s each on 16 vCPUs (AMD EPYC).", "Of these, the runs added for the analysis of the shells (methods run: r²SCAN+rVV10) used 7.7 vCPU-minutes.", "Of these, the runs added for the analysis of the band edges (methods run: r²SCAN+rVV10) used 6.9 vCPU-minutes.", "A calculation may also rest on runs that weren't added for it."]}}